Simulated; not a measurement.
{"formula": "NaCuTiS3", "space_group": "Pnma", "property": "Seebeck coefficient against doping and temperature", "of": {"carriers": "electrons"}, "method": {"name": "Boltzmann equation at a constant relaxation time, on HSE06's bands with spin–orbit coupling, as our own script fitted them to its levels and r²SCAN's", "program": "The DFT code and BoltzTraP2 26.3.1", "known_error": "In our tests on 16 doped crystals with gaps under 1 eV in r²SCAN, it missed 66 measured coefficients by 20 μV/K in the median, and nine in ten by under 70. Our checks add no k-points between the lines that a note describes, so a value can occasionally be off by several times what they show, above all where many bands cross near an edge, as in a supercell."}, "notes": ["Each mass is that of one parabolic band with as many electrons and the same conductivity or Seebeck coefficient. Those are of the electrons alone, and count the undoped crystal's own among them.", "While one sign of carrier conducts, the coefficient depends on how the relaxation time changes with energy, and not on its length. The second set of values has scattering in proportion to the density of states, which in doped crystals missed measurements by more, nearly always falling short, and sometimes had the wrong sign.", "The highest power factor is sought among the dopings of 10¹⁷ to 10²¹ per cm³ that give the coefficient the carriers' own sign, and leave the Fermi level within 0.5 eV of the gap.", "Doping only moves the Fermi level in the static crystal's bands, which is crude at 10²¹ per cm³. Phonon drag and polarons are left out, and whether the crystal can be so doped or so heated isn't calculated.", "The remaining notes are on the crystal's structure and ground state.", "r²SCAN puts Cu's and Ag's filled d levels too high, so such a compound's gap is typically 0.6 to 1.1 eV too narrow, and can close."], "caution": "Some of these results are doubtful; see the notes after them.", "values": {"net_doping_per_cm3": [1e+18, 1e+19, 1e+20, 1e+21], "seebeck_coefficient_microvolt_per_K": {"300 K": [-628, -430, -231, -46], "600 K": [-680, -483, -284, -92], "900 K": [-198, -500, -318, -125]}, "seebeck_coefficient_with_scattering_by_density_of_states_microvolt_per_K": {"300 K": [-624, -426, -231, -53], "600 K": [-679, -484, -285, -81], "900 K": [-26, -482, -309, -105]}, "seebeck_coefficient_by_axis_microvolt_per_K": {"a": {"300 K": [-588, -389, -189, 3], "600 K": [-630, -432, -232, -36], "900 K": [-565, -458, -261, -64]}, "b": {"300 K": [-631, -433, -235, -48], "600 K": [-683, -486, -288, -94], "900 K": [-253, -505, -320, -126]}, "c": {"300 K": [-626, -428, -229, -30], "600 K": [-664, -474, -274, -82], "900 K": [334, -442, -319, -142]}}, "conductivity_over_relaxation_time_1e18_per_ohm_m_s": {"300 K": [0.021, 0.21, 2.1, 17], "600 K": [0.019, 0.19, 1.9, 17], "900 K": [0.04, 0.18, 1.7, 16]}, "conductivity_over_relaxation_time_by_axis_1e18_per_ohm_m_s": {"a": {"300 K": [0.0043, 0.043, 0.39, 1.4], "600 K": [0.0027, 0.026, 0.25, 1.3], "900 K": [0.003, 0.019, 0.18, 1.1]}, "b": {"300 K": [0.056, 0.56, 5.6, 49], "600 K": [0.052, 0.52, 5.1, 46], "900 K": [0.1, 0.49, 4.8, 43]}, "c": {"300 K": [0.0032, 0.031, 0.31, 2.2], "600 K": [0.0027, 0.027, 0.26, 2.1], "900 K": [0.013, 0.025, 0.23, 2.0]}}, "undoped_seebeck_coefficient_microvolt_per_K": {"600 K": 198, "900 K": 130}, "undoped_seebeck_coefficient_with_scattering_by_density_of_states_microvolt_per_K": {"600 K": 449, "900 K": 277}, "undoped_seebeck_coefficient_by_axis_microvolt_per_K": {"a": {"600 K": -723, "900 K": null}, "b": {"600 K": 123, "900 K": 70}, "c": {"600 K": 721, "900 K": 523}}, "undoped_conductivity_over_relaxation_time_1e18_per_ohm_m_s": {"600 K": 0.0012, "900 K": 0.039}, "undoped_conductivity_over_relaxation_time_by_axis_1e18_per_ohm_m_s": {"a": {"600 K": 7.1e-05, "900 K": null}, "b": {"600 K": 0.0029, "900 K": 0.096}, "c": {"600 K": 0.00054, "900 K": 0.018}}, "undoped_carriers_of_each_sign_per_cm3": {"600 K": 2.3e+16, "900 K": 8.7e+17}, "fermi_level_above_the_conduction_band_bottom_eV": {"300 K": [-0.13, -0.07, -0.01, 0.12], "600 K": [-0.31, -0.19, -0.06, 0.12], "900 K": [-0.47, -0.32, -0.14, 0.1]}, "conductivity_mass_in_electron_masses": {"300 K": [1.3, 1.3, 1.4, 1.6], "600 K": [1.5, 1.5, 1.5, 1.7], "900 K": [1.6, 1.6, 1.6, 1.8]}, "seebeck_mass_in_electron_masses": {"300 K": [2.8, 2.8, 2.7, 1.5], "600 K": [2.1, 2.1, 2.1, 1.6], "900 K": [1.9, 1.9, 1.8, 1.6]}, "highest_power_factor_over_relaxation_time_1e10_W_per_m_K2_s": {"300 K": 12, "600 K": 20, "900 K": 27}, "doping_at_that_power_factor_per_cm3": {"300 K": 2e+20, "600 K": 3e+20, "900 K": 5e+20}, "seebeck_coefficient_at_that_power_factor_microvolt_per_K": {"300 K": -176, "600 K": -179, "900 K": -177}, "gap_of_these_bands_eV": 0.96}, "structure": {"cell": {"a": 12.886, "b": 3.572, "c": 9.587}, "sites": [["Na", "4c", 0.234, 0.25, 0.0421], ["Cu", "4c", 0.4885, 0.25, 0.5947], ["Ti", "4c", 0.0116, 0.25, 0.3258], ["S", "4c", 0.0948, 0.25, 0.5653], ["S", "4c", 0.3665, 0.25, 0.761], ["S", "4c", 0.401, 0.25, 0.3728]], "relaxed_in": "r²SCAN", "starting_structure": "a calculated one from the Materials Project"}, "ground_state": {"method": "r²SCAN", "program": "dft", "energy_above_hull_meV_per_atom": 0, "magnetic_order": "none"}, "notes_on_the_results": {"notes": ["The bands are r²SCAN's, corrected by a fit to HSE06's own levels at 36 k-points. Near the edges the fit misses a point that is left out of it by about 2 meV, on average.", "The bands have a gap of 0.96 eV, against a gap of 0.29 eV in r²SCAN with spin–orbit coupling. HSE06 was made self-consistent on a thin k-mesh, which can widen a narrow gap by about 0.05 eV.", "The sums count the calculated bands' states within 1.2 eV of the band edges, with BoltzTraP2's limit on the Fermi function's argument (fd._FD_XMAX) set to 60. For the second set, our script finds the mean squared velocity at each energy in bins of 0.005 meV, on up to eight randomly shifted k-meshes.", "BoltzTraP2 interpolated the bands from 486 k-points that symmetry leaves distinct, and misses further points near the edges by about 1 meV. The crystal's lattice planes lie up to 12.9 Å apart, so each k-point near a band edge was put on a line of 16 across the zone, at right angles to those planes. As a check, the sums were repeated with lines of half as many, and with a Fourier series that is smoother from one line to the next, each time with other random shifts. That changes the given tables of Seebeck coefficients and conductivities by 4% or less, with a coefficient's size taken as at least 86 μV/K and at most 500. The values along an axis are null wherever it conducts under 2% as well as the best, since the fit's errors of a few meV can exceed the bands' own dispersion along it.", "The undoped crystal's own electrons and holes change the coefficient by 10 μV/K or more up to 10¹⁹ per cm³ at 900 K, and the second set's often at heavier doping and lower temperature too. Those values hang on the gap, and on giving electrons and holes the same relaxation time.", "The undoped values hang on the gap, and the coefficient above all on the assumption that electrons and holes have the same relaxation time. At 600 K they hold only for a perfect crystal, since a real one's defects can outnumber so few carriers. At 300 K so few carriers cross the gap that they aren't given.", "The values without an axis are for grains of all orientations side by side. It can conduct under 5% as well along a and along c as it does at best, so the coefficient there is of little use, and a few carriers of the other sign can set it."]}, "run_times": {"this_property": ["r²SCAN+SOC single point with band energies, 7 runs (24 atoms, 48 k-points): from 15 s (bands at 7 k-points) to 62 s (bands at 45 k-points) on 16 vCPUs, summing to 4.1 min.", "Gaussian-process model of a hybrid's correction to the bands, 3 runs: 1 to 2 s each on 4 vCPUs (Intel Xeon), summing to 4 s.", "HSE06+SOC single point with band energies, 5 runs (24 atoms, 10 k-points, bands at 6 k-points, light settings): 86 s to 3.6 min each on 32 vCPUs (Intel Xeon), summing to 11 min.", "r²SCAN+SOC single point with band energies, 5 runs (24 atoms, 48 k-points): from 78 s to 4.4 min (both of those: bands at 64 k-points) on 16 vCPUs (Intel Xeon), summing to 13 min.", "BoltzTraP2, band interpolation and Boltzmann transport, 3 runs (24 atoms, 22 bands): from 27 s to 33 s (both of those: 486 irreducible k-points) on 4 vCPUs (Intel Xeon), summing to 91 s.", "Together these used 11 vCPU-hours."]}}